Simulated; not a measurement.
{"formula": "C5H5N6NaO", "space_group": "P2_1/c", "property": "spin–orbit splittings at the band edges", "method": {"name": "r²SCAN with spin–orbit coupling", "program": "dft", "known_error": "In our tests on 11 semiconductors with no atom heavier than tellurium, r²SCAN's split-off energies were typically 5% under the measured ones (in Carrier and Wei, arXiv:cond-mat/0403409), while its gaps are usually too narrow, and its spin splittings have had only one test against measurement (Sakano et al., arXiv:1205.3005)."}, "notes": ["The bands, and so the gap, were made self-consistent with spin–orbit coupling, with no atom moved.", "The crystal has an inversion, which with time reversal keeps every level twofold, so no band's spins are split.", "Coordinates of k are in the reciprocal axes of the conventional cell.", "The remaining notes are on the crystal's structure and ground state.", "The gap in r²SCAN+rVV10 is typically 20 to 30% too narrow, by our tests."], "values": {"r²SCAN_gap_without_the_coupling_eV": 3.72, "r²SCAN_gap_with_the_coupling_eV": 3.72, "valence_top_at": "zone-boundary point k = (0.5, 0, 0)", "conduction_bottom_at": "zone-boundary point k = (0.5, 0, 0)", "valence_spin_splitting_meV": 0, "valence_spin_splitting_coefficient_α_eV_Å": 0, "conduction_spin_splitting_meV": 0, "conduction_spin_splitting_coefficient_α_eV_Å": 0}, "structure": {"cell": {"a": 6.19, "b": 9.56, "c": 12.525, "beta": 103.75}, "sites": [["Na", "4e", 0.0731, 0.0464, 0.3634], ["C", "4e", 0.2126, 0.6611, 0.59], ["C", "4e", 0.3968, 0.1585, 0.8794], ["C", "4e", 0.4065, 0.5836, 0.604], ["C", "4e", 0.4125, 0.6376, 0.1117], ["C", "4e", 0.4159, 0.015, 0.6183], ["O", "4e", 0.0527, 0.6109, 0.3226], ["N", "4e", 0.2134, 0.6997, 0.095], ["N", "4e", 0.2345, 0.0945, 0.6096], ["N", "4e", 0.3105, 0.2252, 0.6216], ["N", "4e", 0.392, 0.202, 0.3768], ["N", "4e", 0.4, 0.5933, 0.8653], ["N", "4e", 0.471, 0.7244, 0.8634], ["H", "4e", 0.0616, 0.1655, 0.1544], ["H", "4e", 0.052, 0.6097, 0.5754], ["H", "4e", 0.1896, 0.6656, 0.3409], ["H", "4e", 0.2386, 0.1045, 0.8674], ["H", "4e", 0.4044, 0.0295, 0.1025]], "relaxed_in": "r²SCAN+rVV10", "starting_structure": "a measured one from the Crystallography Open Database"}, "ground_state": {"method": "r²SCAN+rVV10", "program": "dft", "energy_above_hull_meV_per_atom": 229, "magnetic_order": "none"}, "notes_on_the_results": {"notes": ["Without the coupling, neither edge is a threefold level that lies clear of the other bands, so no split-off energy is given."]}, "run_times": {"this_property": ["r²SCAN single point, 2 runs (72 atoms): 10 s (16 k-points) and 15 s (60 k-points) on 16 vCPUs (AMD EPYC).", "r²SCAN single point with band energies, 2 runs (72 atoms, 16 k-points): 16 s (bands at 17 k-points) and 35 s (bands at 58 k-points) on 16 vCPUs (AMD EPYC).", "r²SCAN+SOC single point with band energies (72 atoms, 16 k-points, with a search for the band edges over many further k-points): 38 s on 16 vCPUs (AMD EPYC).", "Together these used 30 vCPU-minutes."]}}